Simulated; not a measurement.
{"formula": "TlErSe2", "space_group": "R-3m", "property": "electronic permittivity and Born charges", "method": {"name": "HSE06 perturbation theory, with the ions held, on the structure from r²SCAN+rVV10", "program": "our DFT code", "known_error": "In our tests of HSE06 on 19 crystals without moments, the electronic permittivity was typically 2% from the measured one, and at worst 35% too low, but no tested crystal had 4f in the core."}, "notes": ["The indices and the reflectance, at normal incidence, hold well below the gap and above the vibrations, and the polarisability is by Clausius and Mossotti's relation. A single permittivity is a mean over directions, and the single index and the reflectance follow from the mean electronic permittivity. The principal indices are listed lowest first, and the birefringence is their spread.", "Tensors have x along a and y in the plane of a and b, and a Born tensor is that of the atom at its site's listed position, with a row for each direction of the field.", "The structure's stability wasn't tested in HSE06.", "The values leave out spin–orbit coupling.", "The remaining notes are on the crystal's structure and ground state.", "Er is calculated as trivalent, with its 4f electrons held in the core, so their moment and levels are left out. Its PAW file is pslibrary's, regenerated with an added f projector that was set by agreement with VASP.", "The gap in r²SCAN+rVV10 is typically 20 to 30% too narrow, by our tests.", "With spin–orbit coupling a gap in r²SCAN+rVV10 is usually too narrow, so it needn't be nearer the real one than the gap without.", "The ground state's values with spin–orbit coupling are our DFT code's without it, plus the changes that VASP finds in r²SCAN, since our DFT code can't add it with our PAW files that hold 4f electrons in the core."], "caution": "Some of these results are doubtful; see the notes after them.", "values": {"electronic_permittivity": 7.25, "refractive_index": 2.69, "principal_refractive_indices": [2.641, 2.641, 2.794], "birefringence": 0.152, "reflectance_below_the_gap": 0.21, "electronic_polarisability_Å3_per_formula_unit": 18.0, "electronic_permittivity_tensor": [[6.98, 0, 0], [0, 6.98, 0], [0, 0, 7.8]], "born_charges_e": [{"site": "Tl", "mean": 2.19, "tensor": [[1.68, 0, 0], [0, 1.68, 0], [0, 0, 3.21]]}, {"site": "Er", "mean": 3.68, "tensor": [[4.14, 0, 0], [0, 4.14, 0], [0, 0, 2.76]]}, {"site": "Se", "mean": -2.94, "tensor": [[-2.91, 0, 0], [0, -2.91, 0], [0, 0, -2.99]]}]}, "structure": {"cell": {"a": 4.091, "c": 23.101}, "sites": [["Tl", "3a", 0, 0, 0], ["Er", "3b", 0, 0, 0.5], ["Se", "6c", 0, 0, 0.2346]], "relaxed_in": "r²SCAN+rVV10", "starting_structure": "a calculated one from the Materials Project"}, "ground_state": {"method": "r²SCAN+rVV10", "program": "our DFT code", "energy_above_hull_meV_per_atom": 0, "magnetic_order_without_4f_moments": "none"}, "notes_on_the_results": {"notes": ["The field's first k-mesh was too coarse, so HSE06's response is from a finer one.", "Where the gap without exact exchange is narrow or closed, as it is here, HSE06's electronic permittivity can be far off.", "The remaining notes are on the crystal's structure and ground state.", "The ground state's band edges weren't searched for again with spin–orbit coupling, so its gap with that may be too wide."]}, "run_times": {"this_property": ["Our DFT code, HSE06 single point (4 atoms, 49 k-points): 29 s on 16 vCPUs (Intel Xeon).", "Our DFT code, HSE06 DFPT permittivity and Born charges with their ground state (4 atoms, 49 k-points): 4.2 min on 16 vCPUs (Intel Xeon).", "Our DFT code, HSE06 DFPT permittivity and Born charges with their ground state (4 atoms, 196 k-points, 256-point k-mesh for the field's response in a reduced basis, 2,376-point k-mesh for the sum of the electric susceptibility, 3×3×3 k-mesh for the exact exchange in that response): 15 min on 32 vCPUs (Intel Xeon).", "Our DFT code, r²SCAN DFPT permittivity and Born charges with their ground state, 2 runs (4 atoms): 81 s (49 k-points) and 2.6 min (196 k-points, 256-point k-mesh for the field's response in a reduced basis, 2,376-point k-mesh for the sum of the electric susceptibility) on 4 vCPUs.", "Together these used 9.6 vCPU-hours."]}}